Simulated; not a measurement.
{"formula": "Sr2Cu4AlGe3", "space_group": "P-4m2", "property": "electric field gradients and quadrupole couplings", "method": {"name": "r²SCAN", "program": "dft", "known_error": "In our tests on 74 crystals, 83 quadrupole couplings of various elements lay typically 10% from the measured ones, and within 25% four times in five, though small ones can be far off."}, "notes": ["The gradients are for atoms at rest. Vzz is the tensor's principal value of largest size. A coupling is the size of eQVzz/h, for the isotope's tabulated quadrupole moment Q (Stone, IAEA, INDC(NDS)-0833, 2021). A site's number counts its element's sites in the structure's order."], "caution": "Some of these results are doubtful; see the notes after them.", "values": {"sites": {"Sr": {"Vzz_1e21_V_per_m2": 2.39, "asymmetry": 0.81, "isotope": "87Sr", "quadrupole_coupling_size_MHz": 17.7, "highest_NQR_line_MHz": 2.78}, "Cu1": {"Vzz_1e21_V_per_m2": 0.39, "asymmetry": 0.0, "Vzz_axis": "along c", "isotope": "63Cu", "quadrupole_coupling_size_MHz": 2.08, "highest_NQR_line_MHz": 1.04}, "Cu2": {"Vzz_1e21_V_per_m2": 0.36, "asymmetry": 0.0, "Vzz_axis": "along c", "isotope": "63Cu", "quadrupole_coupling_size_MHz": 1.94, "highest_NQR_line_MHz": 0.968}, "Cu3": {"Vzz_1e21_V_per_m2": 1.58, "asymmetry": 0.42, "Vzz_axis": "at right angles to c", "isotope": "63Cu", "quadrupole_coupling_size_MHz": 8.41, "highest_NQR_line_MHz": 4.32}, "Al": {"Vzz_1e21_V_per_m2": -2.29, "asymmetry": 0.0, "isotope": "27Al", "quadrupole_coupling_size_MHz": 8.11, "highest_NQR_line_MHz": 2.43}, "Ge1": {"Vzz_1e21_V_per_m2": -6.43, "asymmetry": 0.0, "isotope": "73Ge", "quadrupole_coupling_size_MHz": 30.5, "highest_NQR_line_MHz": 5.08}, "Ge2": {"Vzz_1e21_V_per_m2": 2.91, "asymmetry": 0.28, "isotope": "73Ge", "quadrupole_coupling_size_MHz": 13.8, "highest_NQR_line_MHz": 2.29}}}, "structure": {"cell": {"a": 4.21, "c": 10.361}, "sites": [["Sr", "2g", 0, 0.5, 0.2425], ["Cu", "1a", 0, 0, 0], ["Cu", "1b", 0.5, 0.5, 0], ["Cu", "2g", 0, 0.5, 0.6327], ["Al", "1c", 0.5, 0.5, 0.5], ["Ge", "1d", 0, 0, 0.5], ["Ge", "2g", 0, 0.5, 0.8748]], "relaxed_in": "r²SCAN", "starting_structure": "a calculated one from the Alexandria database"}, "ground_state": {"method": "r²SCAN", "program": "dft", "energy_above_hull_meV_per_atom": 88, "magnetic_order": "none"}, "notes_on_the_results": {"notes": ["At Cu1, a coarser mesh of k-points changes the gradient by 20%.", "By Löwdin's projections, Cu1's d orbitals hold 9.69 electrons, and dxy + dx²−y² − (dxz + dyz)/2 − dz² is +0.01, with z along the axis of Vzz; Cu2's d orbitals hold 9.69 electrons, and dxy + dx²−y² − (dxz + dyz)/2 − dz² is 0.00, with z along the axis of Vzz; Cu3's d orbitals hold 9.69 electrons, and dxy + dx²−y² − (dxz + dyz)/2 − dz² is +0.01, with z along the axis of Vzz. These counts move charge from anions to cations, so they compare only between sites with like neighbours, and to about 0.03 electron. A positive imbalance makes Vzz more positive, but uneven p orbitals, which aren't counted, often outweigh it.", "At Sr, Al, Ge1 and Ge2, a coarser mesh of k-points may change the gradient by up to a quarter, or by 0.04 × 10²¹ V/m² where it is small.", "Where the asymmetry is near 1, Vzz's sign and axis say little."]}, "run_times": {"this_property": ["r²SCAN single point with electric field gradients (10 atoms, 2,250 k-points): 38 s on 16 vCPUs (AMD EPYC).", "r²SCAN single point with electric field gradients (10 atoms, 968 k-points): 62 s on 4 vCPUs (AMD EPYC).", "r²SCAN single point (10 atoms, 486 k-points): 40 s on 4 vCPUs (AMD EPYC).", "Together these used 17 vCPU-minutes."]}}